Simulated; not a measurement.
{"material": "amorphous Zr₃₇Hf₂₇Ti₁₉La₁₇ oxide", "nominal_atomic_percent": {"Hf": 9.26, "La": 5.83, "O": 65.69, "Ti": 6.52, "Zr": 12.69}, "how_its_cells_were_made": "The learned potential PET-MAD-S 1.6 cooled 6 melts of about 102 atoms (starting temperature 4300 to 4500 K) at 94 to 99 K/ps, with its pressure corrected to DFT's, to 45% of their starting temperature, and then to 300 K in a few ps. VASP, in r²SCAN+rVV10 without spin, then relaxed each glass's atoms and volume at 0 K. Springs kept the hot anions from pairing. So fast a quench leaves more disorder than a real glass has, and the composition may really crystallise or unmix.", "cell": "Number 4 of 6. One cell's values scatter about the glass's.", "atoms_in_the_cell": {"Hf": 10, "La": 6, "O": 67, "Ti": 6, "Zr": 13}, "structure": {"method": "A learned potential's quench, last relaxed in r²SCAN+rVV10 by our DFT code.", "cubic_cell_side_angstrom": 10.891, "positions_angstrom": {"Hf": [[7.59, 10.01, 4.82], [9.3, 3.16, 9.91], [9.13, 1.13, 1.99], [1.94, 4.74, 4.07], [6.46, 7.69, 7.6], [1.9, 8.83, 8.03], [4.26, 6.08, 1.26], [3.18, 0.98, 9.59], [7.08, 2.22, 5.02], [10.24, 7.31, 5.64]], "La": [[5.71, 3.62, 9.93], [10.63, 1.89, 6.71], [8.08, 4.84, 7.23], [1.65, 3.66, 0.85], [7.47, 0.38, 8.44], [7.84, 8.99, 0.76]], "O": [[8.67, 7.32, 2.1], [0.28, 4.61, 2.65], [6.04, 5.86, 8.49], [3.98, 2.14, 0.27], [1.99, 10.01, 3.34], [3.95, 10.36, 8.27], [6.25, 6.53, 5.79], [2.58, 9.04, 6.12], [6.74, 8.88, 3.37], [4.94, 7.18, 10.58], [3.63, 6.21, 4.61], [3.26, 10.39, 0.1], [1.81, 3.24, 7.56], [0.58, 6.71, 0.93], [2.92, 5.0, 2.31], [9.03, 5.78, 4.79], [0.2, 0.92, 2.6], [0.77, 9.91, 0.95], [5.72, 2.49, 3.2], [7.26, 0.24, 2.03], [0.48, 8.67, 9.65], [8.32, 4.81, 10.46], [4.31, 9.02, 4.41], [0.07, 8.48, 7.16], [5.62, 7.03, 2.47], [9.17, 7.35, 10.31], [8.75, 3.24, 5.68], [4.46, 8.0, 7.81], [4.01, 4.86, 7.17], [9.89, 2.64, 0.87], [2.47, 2.22, 2.8], [8.31, 2.56, 3.32], [9.16, 10.61, 3.69], [3.51, 3.62, 4.94], [9.22, 10.8, 0.4], [6.29, 4.92, 3.87], [6.37, 9.52, 6.56], [8.1, 0.75, 6.1], [10.4, 5.95, 7.19], [4.24, 2.32, 8.41], [9.98, 3.7, 8.07], [2.9, 8.14, 9.77], [3.2, 7.88, 2.08], [6.67, 8.91, 9.26], [8.48, 8.23, 5.03], [9.2, 9.75, 8.87], [3.56, 1.17, 5.95], [1.49, 10.84, 8.54], [1.44, 1.39, 10.74], [5.93, 3.42, 6.07], [9.81, 1.31, 9.01], [4.18, 0.23, 2.57], [0.49, 0.2, 5.48], [1.98, 6.56, 8.09], [0.11, 4.62, 10.18], [7.54, 2.77, 8.8], [5.68, 0.42, 10.05], [0.26, 8.54, 4.27], [3.38, 5.07, 10.41], [8.35, 4.9, 2.36], [0.49, 3.58, 5.01], [5.51, 9.48, 1.02], [5.69, 4.71, 1.17], [8.45, 7.35, 7.52], [1.13, 6.39, 4.87], [5.8, 0.5, 4.89], [6.95, 2.52, 0.82]], "Ti": [[9.72, 8.08, 8.69], [4.99, 8.77, 2.7], [3.54, 3.1, 6.92], [5.02, 5.22, 5.29], [6.83, 3.77, 2.23], [0.17, 10.42, 3.94]], "Zr": [[4.76, 9.19, 9.95], [0.77, 4.93, 8.25], [9.56, 5.89, 0.81], [4.02, 1.75, 4.02], [4.39, 10.16, 6.2], [2.35, 8.11, 4.32], [9.69, 4.06, 3.93], [5.58, 0.86, 1.16], [2.17, 0.43, 1.77], [10.87, 10.76, 10.01], [1.65, 8.23, 0.52], [7.46, 6.78, 3.68], [3.92, 6.3, 8.83]]}}, "density": {"method": "The volume that VASP's r²SCAN+rVV10 gave after the learned potential's quench.", "known_error": "It was 4% from the measured density (root mean square) in 45 oxide glasses and dense films.", "g_per_cm3": 6.64}, "thermal_conductivity": {"method": "Calculated by the harmonic theory of Allen and Feldman, in r²SCAN+rVV10 without spin, by our plane-wave PAW DFT code. That relaxed the cell's atoms again at its volume, to 0.003 eV/Å, and found its force constants by perturbation theory, at 500 eV and Γ. They were interpolated to 4×4×4 wavevectors, with the long-ranged forces of the Born charges. A mode's diffusivity sums its couplings to the others by the heat flux, and we gave that sum's delta function a Gaussian's standard deviation of 1.1 meV, which is four spacings of the lower half of the modes. The modes have Bose–Einstein statistics, and the structure is frozen at every temperature. Anharmonicity, the long free paths of sound waves, any electrons' heat and a film's interfaces are left out.", "known_error": "It usually reads low, and it failed its check on films. For about 55 bulk oxide glasses at room temperature, it gave a median 0.8 of the measured value, and 0.65 to 1.1 for eight in ten. About a quarter of those were measured as diffusivities, which we multiplied by our own heat capacities. For 19 oxide and nitride films the median was 0.8 too, but that range was 0.5 to 1.6, and it predicted the changes between one laboratory's films no better than assuming none. In–Zn and In–Ga–Zn oxides read 0.45 to 0.75, and no oxide of Hf or Zr could be checked. Other temperatures are nearly unchecked, and the cold values can be much lower still, as Si₃N₄'s was at 100 K.", "at_300_k_w_per_m_k": 0.875, "along_x_y_and_z_at_300_k_w_per_m_k": [0.874, 0.897, 0.854], "by_temperature_w_per_m_k": {"100 K": 0.419, "150 K": 0.591, "200 K": 0.719, "250 K": 0.811, "300 K": 0.875, "400 K": 0.954, "500 K": 0.998, "600 K": 1.02}}, "dielectric_response": {"method": "Perturbation theory in r²SCAN+rVV10 by our DFT code, on a shifted 2×2×2 mesh, with the ions' part from the harmonic modes at Γ. One soft mode can dominate that part in a cell.", "known_error": "These weren't themselves checked against measurements. In 356 oxide cells both constants were a median 2% above those of a method in VASP, whose static constant erred by about 25% against measured oxides. That one was 1.6 to 1.8 times too high for five of nine films with much La or Zr, and only 0.4 to 0.6 of the four highest measured constants, those of Nb₂O₅, SrTa₂O₆, LaLuO₃ and a bismuth borate.", "electronic_dielectric_constant": 4.71, "static_dielectric_constant": 26.0, "mean_born_charges_e": {"Hf": 5.16, "La": 4.35, "O": -2.59, "Ti": 4.87, "Zr": 5.1}}, "run_times": ["r²SCAN+rVV10 relaxation, perturbation theory with a field and Allen–Feldman sums in our DFT code (102 atoms): 670 s on 16 vCPUs (AMD EPYC)."]}